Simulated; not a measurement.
{"formula": "Na2CaCeTe4", "space_group": "P2/m", "property": "orbital make-up of the electronic states", "method": {"name": "r²SCAN+rVV10, with Löwdin's projections of the states", "program": "our DFT code", "known_error": "In our tests on 61 crystals, our DFT code and VASP agreed within 0.05 eV on a centre and 1 point on a share nine times in ten, but another choice of orbitals often changes a share by 10 to 60% of itself, and typically moves a centre by 0.1 eV, or by 0.3 for an early metal's d and 0.7 for a metal's p."}, "notes": ["Our DFT code projects the states on free atoms' orbitals, made orthogonal by Löwdin's method, and our own script averages over energy, so counts and shares are approximate.", "A shell's centre is the mean energy of the middle 80% of its filled states, over all its element's atoms, and its marks are the means around their 10% and 90% points. Its count includes its share of the bonds, so a formally empty shell has one too.", "Energies are from the valence-band top, and states are counted down to −12 eV, or −17 for Ce 5d, Te 5s and Te 5p. A shell may have gaps between its marks, so its centre is a mean and needn't be a level. Weight in a distant band can pull a mark far out, and the centre too.", "The shares of the highest filled and the lowest empty state are means over any states that are degenerate with them. Those within 0.3 eV can differ, since a flatter band nearby can outweigh that state.", "The rest of the states lies in shells that aren't named, such as most elements' outer s, or in no orbital, as between the atoms. Most metals' empty p shells aren't projected on, so their neighbours' counts and shares take in part of that weight.", "The empty d shell of Ca is projected on for the shares, and not for the counts.", "The d shells of Ca and Ce are wide enough to take in part of the neighbours' states, so their weight in the filled states can be too high.", "These states are calculated without spin–orbit coupling, which would split Ce 4f and Te 5p.", "The remaining notes are on the crystal's structure and ground state.", "r²SCAN leaves the 4f electron of trivalent Ce at the Fermi level, which can make an insulator a metal. A partly filled 4f shell has several states in r²SCAN, and a calculation can end in one that is up to 0.1 eV per atom above the lowest.", "Without spin–orbit coupling, a narrow gap in r²SCAN+rVV10 of a compound of Sb, Te, Hg or Tl can be too wide as well as too narrow.", "With spin–orbit coupling a gap in r²SCAN+rVV10 is usually too narrow, so it needn't be nearer the real one than the gap without."], "caution": "The crystal's structure or ground state is in some doubt; see the notes after the results.", "structure": {"cell": {"a": 7.72, "b": 4.513, "c": 7.79, "beta": 109.2}, "sites": [["Na", "1a", 0, 0, 0], ["Na", "1e", 0.5, 0.5, 0], ["Ca", "1f", 0, 0.5, 0.5], ["Ce", "1g", 0.5, 0, 0.5], ["Te", "2m", 0.2547, 0, 0.7376], ["Te", "2n", 0.2608, 0.5, 0.2621]], "relaxed_in": "r²SCAN+rVV10", "starting_structure": "a calculated one from the Alexandria database"}, "values": {"filled_shells": {"Ce 5d": {"electrons_per_atom": 2.2, "centre_eV": null, "lower_mark_eV": null, "upper_mark_eV": -0.9}, "Ce 4f": {"electrons_per_atom": 1.1, "centre_eV": -0.59, "lower_mark_eV": -1.4, "upper_mark_eV": -0.1}, "Te 5s": {"electrons_per_atom": 1.8, "centre_eV": -9.78, "lower_mark_eV": -10.2, "upper_mark_eV": -9.3}, "Te 5p": {"electrons_per_atom": 4.9, "centre_eV": -1.31, "lower_mark_eV": -2.4, "upper_mark_eV": -0.4}}, "shares_within_0.3_eV_of_the_valence_band_top_percent": {"Te 5p": 78, "Ce 4f": 16, "Ca 3d": 2, "Ce 5d": 2, "the rest": 1}, "shares_within_0.3_eV_of_the_conduction_band_bottom_percent": {"Ce 4f": 96, "Te 5p": 2, "Ce 5d": 1}, "shares_of_the_highest_filled_state_percent": {"Te 5p": 78, "Ce 4f": 20, "Ca 3d": 1, "the rest": 1}, "shares_of_the_lowest_empty_state_percent": {"Ce 4f": 99}}, "ground_state": {"method": "r²SCAN+rVV10", "program": "our DFT code", "energy_above_hull_meV_per_atom": 33, "magnetic_order": "none"}, "notes_on_the_results": {"notes": ["Part of Ce 5d lies far down, among the s bands, which pull its lower mark down to −8.7 eV, and can pull its centre too, which comes out at −2.37 eV, so neither is given as a value.", "The remaining notes are on the crystal's structure and ground state.", "Its Ce comes out tetravalent, with no moment, which is doubtful in a compound without N, O, F or Cl: in our tests Ce was trivalent in all 30 such compounds that had a gap and a measured structure, though most of their formulas ask for that. So the real crystal, if it exists, may have moments on Ce, and then a narrower gap or none, whatever the method's usual error."]}, "run_times": {"this_property": ["Our DFT code, r²SCAN+rVV10 single point with density of states, 2 runs (8 atoms, 112 k-points, 768-point k-mesh for the density of states): 39 to 48 s each on 16 vCPUs (Intel Xeon).", "Of these, the runs added for the analysis of the shells (methods run: r²SCAN+rVV10) used 10 vCPU-minutes.", "Of these, the runs added for the analysis of the band edges (methods run: r²SCAN+rVV10) used 13 vCPU-minutes.", "A calculation may also rest on runs that weren't added for it."]}}